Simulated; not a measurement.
{"formula": "As2O5", "space_group": "P4_12_12", "property": "Seebeck coefficient against doping and temperature", "of": {"carriers": "electrons"}, "method": {"name": "Boltzmann equation at a constant relaxation time, on HSE06's bands with spin–orbit coupling, as our own script fitted them to its levels and r²SCAN's", "program": "The DFT code and BoltzTraP2 26.3.1", "known_error": "In our only tests with gaps over 1 eV in r²SCAN, on three oxides and TiCoSb, whose gaps reach 2.2 eV, it fell short of all 14 measured coefficients, typically by a third. Our checks add no k-points between the lines that a note describes, so a value can occasionally be off by several times what they show, above all where many bands cross near an edge, as in a supercell."}, "notes": ["Each mass is that of one parabolic band with as many electrons and the same conductivity or Seebeck coefficient.", "The values without an axis are for grains of all orientations side by side.", "While one sign of carrier conducts, the coefficient depends on how the relaxation time changes with energy, and not on its length. The second set of values has scattering in proportion to the density of states, which in doped crystals missed measurements by more, nearly always falling short, and sometimes had the wrong sign.", "The highest power factor is sought among the dopings of 10¹⁷ to 10²¹ per cm³ that give the coefficient the carriers' own sign, and leave the Fermi level within 0.5 eV of the gap.", "Doping only moves the Fermi level in the static crystal's bands, which is crude at 10²¹ per cm³. Phonon drag and polarons are left out, and whether the crystal can be so doped or so heated isn't calculated.", "The remaining notes are on the crystal's structure and ground state.", "A measured crystal that otherwise matches it is reported with a distortion to a lower symmetry, which the calculated one lacks.", "The gap in r²SCAN is typically 20 to 30% too narrow, by our tests."], "caution": "Some of these results are doubtful; see the notes after them.", "structure": {"cell": {"a": 8.609, "c": 4.634}, "sites": [["As", "4a", 0.0978, 0.0978, 0], ["As", "4a", 0.7159, 0.7159, 0], ["O", "4a", 0.4444, 0.4444, 0], ["O", "8b", 0.0244, 0.7552, 0.6742], ["O", "8b", 0.1554, 0.264, 0.7692]], "relaxed_in": "r²SCAN", "starting_structure": "a measured one from the Crystallography Open Database"}, "values": {"net_doping_per_cm3": [1e+18, 1e+19, 1e+20, 1e+21], "seebeck_coefficient_microvolt_per_K": {"300 K": [-371, -183, -54, null], "600 K": [-461, -267, -102, null], "900 K": [-515, -319, -141, null]}, "seebeck_coefficient_with_scattering_by_density_of_states_microvolt_per_K": {"300 K": [-327, -144, -33, null], "600 K": [-414, -221, -68, null], "900 K": [-465, -270, -99, null]}, "seebeck_coefficient_by_axis_microvolt_per_K": {"a": {"300 K": [-371, -184, -54, null], "600 K": [-462, -267, -102, null], "900 K": [-515, -319, -141, null]}, "c": {"300 K": [-371, -183, -54, null], "600 K": [-461, -267, -102, null], "900 K": [-515, -319, -140, null]}}, "conductivity_over_relaxation_time_1e18_per_ohm_m_s": {"300 K": [0.072, 0.71, 6.7, null], "600 K": [0.07, 0.69, 6.6, null], "900 K": [0.067, 0.67, 6.4, null]}, "conductivity_over_relaxation_time_by_axis_1e18_per_ohm_m_s": {"a": {"300 K": [0.069, 0.69, 6.5, null], "600 K": [0.067, 0.67, 6.4, null], "900 K": [0.065, 0.65, 6.2, null]}, "c": {"300 K": [0.077, 0.76, 7.1, null], "600 K": [0.074, 0.74, 7.0, null], "900 K": [0.072, 0.72, 6.9, null]}}, "fermi_level_above_the_conduction_band_bottom_eV": {"300 K": [-0.04, 0.03, 0.19, null], "600 K": [-0.15, -0.02, 0.18, null], "900 K": [-0.27, -0.08, 0.16, null]}, "conductivity_mass_in_electron_masses": {"300 K": [0.39, 0.4, 0.42, null], "600 K": [0.41, 0.41, 0.43, null], "900 K": [0.42, 0.42, 0.44, null]}, "seebeck_mass_in_electron_masses": {"300 K": [0.38, 0.39, 0.39, null], "600 K": [0.39, 0.39, 0.4, null], "900 K": [0.39, 0.39, 0.4, null]}, "highest_power_factor_over_relaxation_time_1e10_W_per_m_K2_s": {"300 K": 2.6, "600 K": 7.1, "900 K": 13}, "doping_at_that_power_factor_per_cm3": {"300 K": 2e+19, "600 K": 6e+19, "900 K": 1e+20}, "seebeck_coefficient_at_that_power_factor_microvolt_per_K": {"300 K": -128, "600 K": -135, "900 K": -136}, "gap_of_these_bands_eV": 3.69}, "ground_state": {"method": "r²SCAN", "program": "dft", "energy_above_hull_meV_per_atom": 0, "magnetic_order": "none"}, "notes_on_the_results": {"notes": ["The bands are r²SCAN's, corrected by a fit to HSE06's own levels at 36 k-points. Near the edges the fit misses a point that is left out of it by about 1 meV, on average.", "The bands have a gap of 3.69 eV, against a gap of 2.44 eV in r²SCAN with spin–orbit coupling.", "Within 0.3 eV of their bottom, the conduction bands have minima at Γ (one valley).", "The sums count the calculated bands' states within 1.2 eV of the band edges, with BoltzTraP2's limit on the Fermi function's argument (fd._FD_XMAX) set to 60. For the second set, our script finds the mean squared velocity at each energy in bins of 0.005 meV, on up to eight randomly shifted k-meshes.", "BoltzTraP2 interpolated the bands from 197 k-points that symmetry leaves distinct, and misses further points near the edges by about 1 meV. The crystal's lattice planes lie up to 8.6 Å apart, so each k-point near a band edge was put on a line of 12 across the zone, at right angles to those planes. As a check, the sums were repeated with lines of half as many, with other random shifts. That changes the given tables of Seebeck coefficients and conductivities by 1% or less, with a coefficient's size taken as at least 86 μV/K and at most 500.", "A null Seebeck coefficient at one doping is where the Fermi level would lie over 0.5 eV beyond the gap, which wasn't calculated."]}, "run_times": {"this_property": ["r²SCAN+SOC single point with band energies, 4 runs (28 atoms, 24 k-points): from 38 s (bands at 6 k-points) to 74 s (bands at 40 k-points) on 16 vCPUs (Intel Xeon), summing to 3.6 min.", "Gaussian-process model of a hybrid's correction to the bands, 3 runs: 1 s each on 4 vCPUs (AMD EPYC), summing to 3 s.", "HSE06+SOC single point with band energies, 5 runs (28 atoms, 12 k-points, bands at 6 k-points, light settings): 3.5 to 5.8 min each on 32 vCPUs (Intel Xeon), summing to 24 min.", "r²SCAN+SOC single point with band energies, 3 runs (28 atoms, 24 k-points, bands at 49 k-points): 2.5 to 3.8 min each on 16 vCPUs (Intel Xeon), summing to 9.1 min.", "BoltzTraP2, band interpolation and Boltzmann transport, 2 runs (28 atoms, 28 bands): 19 s (136 irreducible k-points) and 27 s (197 irreducible k-points) on 4 vCPUs (AMD EPYC).", "BoltzTraP2, band interpolation and search for valleys (28 atoms, 28 bands, 56 irreducible k-points): 3 s on 4 vCPUs (AMD EPYC).", "Together these used 16 vCPU-hours."]}}